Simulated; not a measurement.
{"formula": "VRuBi", "space_group": "P4/nmm", "property": "plasma frequency and Fermi velocity", "method": {"name": "r²SCAN+rVV10", "program": "The DFT code and BoltzTraP2 26.3.1", "known_error": "In our tests on 28 metals, its plasma frequencies missed the measured ones by 13% in the median and were mostly too high, most of all in the magnets Fe and FeSn, at 1.7 and 2.6 times the measured."}, "notes": ["BoltzTraP2 interpolated the bands from 455 irreducible k-points. The sums over the Fermi surface are at 300 K, without spin–orbit coupling. The plasma frequency is Drude's, unscreened. All electrons are taken to have one mean free path λ, which isn't calculated. Correlations that make electrons heavier are left out."], "values": {"plasma_frequency_eV": 3.43, "rms_fermi_velocity_1e5_m_per_s": 3.81, "resistivity_times_mean_free_path_1e-16_ohm_m2": 16.6, "lowest_plasma_frequency_eV": 2.08, "highest_plasma_frequency_eV": 3.94, "resistivity_times_mean_free_path_along_best_axis_1e-16_ohm_m2": 12.6, "resistivity_times_mean_free_path_along_worst_axis_1e-16_ohm_m2": 46.9}, "structure": {"origin_choice": 2, "cell": {"a": 3.08, "c": 11.66}, "sites": [["V", "2c", 0.25, 0.25, 0.0641], ["Ru", "2c", 0.25, 0.25, 0.8191], ["Bi", "2c", 0.25, 0.25, 0.3488]], "relaxed_in": "r²SCAN+rVV10", "starting_structure": "a calculated one from the Alexandria database"}, "ground_state": {"method": "r²SCAN+rVV10", "program": "dft", "energy_above_hull_meV_per_atom": 115, "magnetic_order": "none"}, "notes_on_the_results": {"notes": ["The plasma frequency is 3.94 eV in the ab plane and 2.08 along c, with a root mean square of 3.43. On their own k-mesh, these sums have 0.57 states per eV and atom at the Fermi level.", "The resistivity times λ is 12.6 × 10⁻¹⁶ Ω m² in the ab plane and 46.9 along c, with a harmonic mean of 16.6."]}, "run_times": {"this_property": ["r²SCAN+rVV10 single point with band energies, 2 runs (6 atoms, 392 k-points): 10 s (bands at 84 k-points) and 13 s (bands at 180 k-points) on 4 vCPUs (AMD EPYC).", "r²SCAN+rVV10 single point with band energies, 3 runs (6 atoms, 392 k-points): from 7 s (bands at 455 k-points) to 13 s (bands at 320 k-points) on 16 vCPUs, summing to 30 s.", "BoltzTraP2, band interpolation and Boltzmann transport, 3 runs (6 atoms, 5 bands): from 4 s (84 irreducible k-points) to 4 s (455 irreducible k-points) on 4 vCPUs (AMD EPYC), summing to 12 s.", "Together these used 10 vCPU-minutes."]}}